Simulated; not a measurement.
{"formula": "NaAuScTe3", "space_group": "Cmcm", "property": "band gap", "method": {"name": "HSE06, without phonons or spin–orbit coupling, but for the values that name the coupling", "program": "dft", "known_error": "In our tests HSE06 closed several narrow gaps, of up to 0.3 eV, and an optical one of 0.75 eV. A zero can also be false where the real crystal has a lower symmetry."}, "notes": ["The calculation keeps the crystal's symmetry, so it could miss a gap that needs orbitals or charges to order, or atoms to pair."], "structure": {"cell": {"a": 4.002, "b": 14.949, "c": 10.932}, "sites": [["Na", "4c", 0, 0.224, 0.25], ["Au", "4c", 0, 0.5345, 0.25], ["Sc", "4a", 0, 0, 0], ["Te", "4c", 0, 0.9089, 0.25], ["Te", "8f", 0, 0.3619, 0.5473]], "relaxed_in": "r²SCAN+rVV10", "starting_structure": "a calculated one from the Open Quantum Materials Database"}, "values": {"band_gap_eV": 0.0, "band_gap_with_spin_orbit_eV": 0.0}, "ground_state": {"method": "r²SCAN+rVV10", "program": "dft", "energy_above_hull_meV_per_atom": 99, "band_gap_eV": 0.0, "band_gap_with_spin_orbit_eV": 0.0, "magnetic_order": "none"}, "notes_on_the_results": {"notes": ["When HSE06 is made self-consistent with spin–orbit coupling, there is still no gap."]}, "run_times": {"this_property": ["HSE06 single point with band energies (12 atoms, 81 k-points, bands at 9 k-points): 1.7 min on 16 vCPUs (Intel Xeon).", "r²SCAN+SOC single point with band energies (12 atoms, 96 k-points, with a search for the band edges over many further k-points): 53 s on 16 vCPUs (Intel Xeon).", "HSE06+SOC single point with band energies (12 atoms, 81 k-points, bands at 3 k-points): 9.9 min on 16 vCPUs (Intel Xeon).", "r²SCAN single point (12 atoms, 48 k-points): 10 s on 4 vCPUs (Intel Xeon).", "r²SCAN single point (12 atoms, 288 k-points): 19 s on 16 vCPUs (Intel Xeon).", "r²SCAN single point with band energies (12 atoms, 144 k-points, bands at 150 k-points): 28 s on 16 vCPUs (Intel Xeon).", "Together these used 3.5 vCPU-hours."]}}